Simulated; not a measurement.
{"formula": "SrMg2Bi2", "space_group": "C2/m", "property": "orbital make-up of the electronic states", "method": {"name": "r²SCAN+rVV10, with Löwdin's projections of the states", "program": "our DFT code", "known_error": "In our tests on 61 crystals, our DFT code and VASP agreed within 0.05 eV on a centre and 1 point on a share nine times in ten, but another choice of orbitals often changes a share by 10 to 60% of itself, and typically moves a centre by 0.1 eV, or by 0.3 for an early metal's d and 0.7 for a metal's p."}, "notes": ["Our DFT code projects the states on free atoms' orbitals, made orthogonal by Löwdin's method, and our own script averages over energy, so counts and shares are approximate.", "A shell's centre is the mean energy of the middle 80% of its filled states, over all its element's atoms, and its marks are the means around their 10% and 90% points. Its count includes its share of the bonds, so a formally empty shell has one too.", "Energies are from the valence-band top, and states are counted down to −17 eV. A shell may have gaps between its marks, so its centre is a mean and needn't be a level. Weight in a distant band can pull a mark far out, and the centre too.", "The shares of the highest filled and the lowest empty state are means over any states that are degenerate with them. Those within 0.3 eV can differ, since a flatter band nearby can outweigh that state.", "The empty d shell of Sr is projected on for the shares, and not for the counts.", "The d shell of Sr is wide enough to take in part of the neighbours' states, so its weight in the filled states can be too high.", "These states are calculated without spin–orbit coupling, which would split Bi 6p, and could mix or swap the make-up of the band edges.", "The remaining notes are on the crystal's structure and ground state.", "Without spin–orbit coupling, the gap in r²SCAN+rVV10 of a compound of Pb, Bi or Po can be far wider than the real one, as it is in PbTe and Bi₂Te₃.", "With spin–orbit coupling a gap in r²SCAN+rVV10 is usually too narrow, so it needn't be nearer the real one than the gap without."], "caution": "Some of these results are doubtful; see the notes after them.", "values": {"filled_shells": {"Bi 6s": {"electrons_per_atom": 1.9, "centre_eV": -10.87, "lower_mark_eV": -11.2, "upper_mark_eV": -8.8}, "Bi 6p": {"electrons_per_atom": 4.8, "centre_eV": -2.3, "lower_mark_eV": -4.1, "upper_mark_eV": -0.9}}, "shares_within_0.3_eV_of_the_valence_band_top_percent": {"Bi 6p": 87, "Sr 4d": 5, "Bi 6s": 1, "the rest": 7}, "shares_within_0.3_eV_of_the_conduction_band_bottom_percent": {"Sr 4d": 51, "Bi 6p": 7, "Bi 6s": 2, "the rest": 41}, "shares_of_the_highest_filled_state_percent": {"Bi 6p": 87, "the rest": 13}, "shares_of_the_lowest_empty_state_percent": {"Sr 4d": 55, "Bi 6p": 5, "Bi 6s": 2, "the rest": 39}}, "structure": {"cell": {"a": 6.994, "b": 6.152, "c": 7.582, "beta": 105.36}, "sites": [["Sr", "2a", 0, 0, 0], ["Mg", "4h", 0, 0.246, 0.5], ["Bi", "4i", 0.3297, 0, 0.7481]], "relaxed_in": "r²SCAN+rVV10", "starting_structure": "a calculated one from the Alexandria database"}, "ground_state": {"method": "r²SCAN+rVV10", "program": "our DFT code", "energy_above_hull_meV_per_atom": 89, "magnetic_order": "none"}, "notes_on_the_results": {"notes": ["The rest of the states lies in shells that aren't named, such as most elements' outer s, or in no orbital, as between the atoms. At the conduction-band bottom it is so large that the named shells are a poor description. Most metals' empty p shells aren't projected on, so their neighbours' counts and shares take in part of that weight.", "The remaining notes are on the crystal's structure and ground state.", "The crystal lies 89 meV per atom above another structure of this formula, one from the Materials Project in space group P-3m1."]}, "run_times": {"this_property": ["Our DFT code, r²SCAN+rVV10 single point with density of states, 2 runs (5 atoms, 196 k-points, 1,152-point k-mesh for the density of states): 19 to 24 s each on 16 vCPUs (Intel Xeon).", "Of these, the runs added for the analysis of the shells (methods run: r²SCAN+rVV10) used 6.4 vCPU-minutes.", "Of these, the runs added for the analysis of the band edges (methods run: r²SCAN+rVV10) used 5.1 vCPU-minutes.", "A calculation may also rest on runs that weren't added for it."]}}